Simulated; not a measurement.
{"material": "amorphous Ba₄₀Hf₃₀Zr₃₀ oxide", "nominal_atomic_percent": {"Ba": 15.38, "Hf": 11.54, "O": 61.54, "Zr": 11.54}, "how_its_cells_were_made": "The learned potential PET-MAD-S 1.6 cooled 6 melts of about 104 atoms (starting temperature 4300 to 4500 K) at 95 to 99 K/ps, with its pressure corrected to DFT's, to 45% of their starting temperature, and then to 300 K in a few ps. VASP, in r²SCAN+rVV10 without spin, then relaxed each glass's atoms and volume at 0 K. Springs kept the hot anions from pairing. So fast a quench leaves more disorder than a real glass has, and the composition may really crystallise or unmix.", "cell": "Number 5 of 6. One cell's values scatter about the glass's.", "atoms_in_the_cell": {"Ba": 16, "Hf": 12, "O": 64, "Zr": 12}, "structure": {"method": "A learned potential's quench, last relaxed in r²SCAN+rVV10 by our DFT code.", "cubic_cell_side_angstrom": 11.735, "positions_angstrom": {"Ba": [[0.47, 9.46, 0.5], [8.74, 8.28, 5.8], [4.36, 0.95, 7.56], [0.45, 6.38, 5.86], [9.16, 5.64, 8.34], [7.26, 1.61, 3.21], [3.26, 11.55, 3.27], [0.35, 3.03, 7.78], [11.36, 9.21, 8.65], [5.56, 9.36, 1.52], [2.77, 7.23, 2.45], [2.8, 11.2, 10.68], [8.39, 1.26, 8.29], [2.95, 3.22, 4.79], [5.22, 7.34, 5.29], [8.78, 3.7, 0.17]], "Hf": [[0.87, 4.02, 2.2], [7.33, 6.02, 2.64], [8.9, 9.64, 2.55], [6.27, 10.69, 5.14], [8.78, 11.29, 11.53], [0.18, 9.43, 4.33], [10.01, 3.48, 4.9], [1.32, 11.45, 6.41], [3.01, 9.28, 7.64], [3.19, 7.53, 10.86], [11.58, 0.96, 2.5], [0.32, 5.4, 10.96]], "O": [[11.02, 2.55, 1.39], [5.37, 0.66, 4.99], [10.43, 4.64, 6.4], [3.13, 8.96, 0.41], [1.53, 6.8, 0.05], [3.36, 7.33, 7.1], [2.21, 8.46, 9.37], [0.66, 5.97, 2.97], [11.04, 11.14, 6.86], [1.98, 5.03, 9.57], [9.91, 1.02, 10.63], [10.87, 7.72, 4.15], [3.89, 3.42, 8.57], [10.31, 8.33, 1.55], [5.44, 6.73, 2.68], [0.08, 3.69, 4.05], [1.44, 1.8, 9.91], [9.98, 10.16, 4.21], [7.66, 7.72, 9.97], [11.13, 5.14, 1.02], [1.54, 1.97, 2.76], [0.63, 0.37, 0.64], [4.35, 6.23, 0.27], [1.14, 9.14, 6.03], [4.97, 9.59, 4.1], [10.91, 3.77, 10.2], [9.16, 5.07, 3.37], [4.55, 11.66, 0.89], [6.64, 5.09, 0.91], [9.98, 1.49, 3.73], [8.04, 3.03, 5.14], [3.23, 10.69, 6.15], [6.81, 2.19, 10.24], [1.72, 10.8, 8.27], [7.37, 10.64, 3.43], [7.98, 9.49, 0.7], [4.13, 1.45, 10.28], [7.32, 4.91, 10.04], [1.42, 3.64, 0.11], [8.09, 7.82, 3.24], [10.26, 1.97, 6.34], [2.92, 4.53, 2.46], [4.64, 3.65, 11.38], [6.44, 9.34, 6.92], [5.23, 2.53, 1.87], [4.96, 5.75, 9.31], [2.04, 1.51, 6.48], [10.38, 7.5, 7.32], [10.64, 6.82, 10.44], [4.51, 10.17, 8.68], [0.46, 11.57, 4.39], [5.22, 8.24, 10.44], [6.63, 3.19, 7.56], [9.9, 11.22, 1.57], [8.08, 11.53, 6.0], [6.19, 4.47, 3.63], [4.65, 4.82, 6.21], [1.98, 4.6, 6.69], [7.43, 10.8, 9.77], [7.38, 6.0, 6.1], [1.44, 9.44, 2.88], [7.39, 0.76, 0.66], [9.99, 9.72, 10.76], [8.64, 6.47, 0.98]], "Zr": [[11.66, 1.95, 11.22], [4.81, 4.51, 1.66], [3.41, 5.34, 7.77], [6.62, 4.28, 5.72], [6.13, 6.36, 10.85], [9.18, 7.94, 11.38], [10.46, 6.48, 2.53], [5.5, 1.5, 0.13], [2.87, 3.2, 10.38], [5.87, 3.66, 9.35], [9.93, 0.22, 5.39], [6.35, 9.34, 9.03]]}}, "density": {"method": "The volume that VASP's r²SCAN+rVV10 gave after the learned potential's quench.", "known_error": "It was 4% from the measured density (root mean square) in 45 oxide glasses and dense films.", "g_per_cm3": 6.63}, "thermal_conductivity": {"method": "Calculated by the harmonic theory of Allen and Feldman, in r²SCAN+rVV10 without spin, by our plane-wave PAW DFT code. That relaxed the cell's atoms again at its volume, to 0.003 eV/Å, and found its force constants by perturbation theory, at 500 eV and Γ. They were interpolated to 4×4×4 wavevectors, with the long-ranged forces of the Born charges. A mode's diffusivity sums its couplings to the others by the heat flux, and we gave that sum's delta function a Gaussian's standard deviation of 0.9 meV, which is four spacings of the lower half of the modes. The modes have Bose–Einstein statistics, and the structure is frozen at every temperature. Anharmonicity, the long free paths of sound waves, any electrons' heat and a film's interfaces are left out.", "known_error": "It usually reads low, and it failed its check on films. For about 55 bulk oxide glasses at room temperature, it gave a median 0.8 of the measured value, and 0.65 to 1.1 for eight in ten. About a quarter of those were measured as diffusivities, which we multiplied by our own heat capacities. For 19 oxide and nitride films the median was 0.8 too, but that range was 0.5 to 1.6, and it predicted the changes between one laboratory's films no better than assuming none. In–Zn and In–Ga–Zn oxides read 0.45 to 0.75, and no oxide of Hf or Zr could be checked. Other temperatures are nearly unchecked, and the cold values can be much lower still, as Si₃N₄'s was at 100 K.", "cautions": ["Some of these results are doubtful; see the notes after them."], "at_300_k_w_per_m_k": 0.657, "along_x_y_and_z_at_300_k_w_per_m_k": [0.695, 0.645, 0.631], "by_temperature_w_per_m_k": {"100 K": 0.365, "150 K": 0.48, "200 K": 0.562, "250 K": 0.618, "300 K": 0.657, "400 K": 0.704, "500 K": 0.729, "600 K": 0.743}, "notes_on_the_results": {"cautions": ["In this cell, some interpolated modes away from Γ are imaginary, and are left out."]}}, "dielectric_response": {"method": "Perturbation theory in r²SCAN+rVV10 by our DFT code, on a shifted 2×2×2 mesh, with the ions' part from the harmonic modes at Γ. One soft mode can dominate that part in a cell.", "known_error": "These weren't themselves checked against measurements. In 356 oxide cells both constants were a median 2% above those of a method in VASP, whose static constant erred by about 25% against measured oxides. That one was 1.6 to 1.8 times too high for five of nine films with much La or Zr, and only 0.4 to 0.6 of the four highest measured constants, those of Nb₂O₅, SrTa₂O₆, LaLuO₃ and a bismuth borate.", "electronic_dielectric_constant": 4.04, "static_dielectric_constant": 18.8, "mean_born_charges_e": {"Ba": 2.79, "Hf": 4.76, "O": -2.49, "Zr": 4.77}}, "run_times": ["r²SCAN+rVV10 relaxation, perturbation theory with a field and Allen–Feldman sums in our DFT code (104 atoms): 969 s on 16 vCPUs (AMD EPYC)."]}